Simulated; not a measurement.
{"conductor": "CoSi2 (fluorite)", "boundary": "Σ11 (113)[1-10] symmetric tilt boundary", "disorientation_deg": 50.5, "guest": "Ta in place of Co", "series": ["The resistance that guests add to the Σ11 (113)[1-10] symmetric tilt boundary of CoSi2 (fluorite)", "The resistance that Ta adds to conductors' grain boundaries"], "method": "Landauer transmission at zero bias between two semi-infinite perfect crystals, from plane-wave PAW DFT in our DFT code, in r²SCAN, PBEsol and LAK (the meta-GGA of Lebeda, Aschebrock and Kümmel), all on one structure. The junction's potential comes from a slab of 181 atoms, with about 15 Å or more of each crystal, k-points that span 38 Å or more, a Gaussian smearing of 0.1 eV and no search for lower electronic states. Each crystal's potential comes from a bulk run of its own. The plane waves fade out smoothly around 510 eV in r²SCAN, 390 eV in PBEsol and 570 eV in LAK. The conductance per area, G, is averaged over the electrons' energies at 300 K, with the atoms at rest, and is summed over 409 inequivalent k-points in r²SCAN, which the program refined. With G₁ and G₂ the perfect crystals' ballistic conductances, the specific resistance is 1/G − (1/G₁ + 1/G₂)/2, a formula that takes the arriving electrons' directions to be randomised. 1 fΩ m² is 10⁻¹⁵ Ω m². Those sizes and methods are of the cell with 2.13 guests per nm². The clean boundary has the same cutoffs, in its own repeat.", "structure_found_by": "The clean boundary is flat, ordered and at 0 K. 2,272 trials on interatomic potentials, ranked by the learned potential PET-MAD, proposed its forms, at the crystal's own composition. r²SCAN relaxed the best in a periodic bicrystal, whose boundaries are about 12 Å apart, and this is the lowest that ended soundly, or the simplest that ties with it. It was then set between two perfect crystals at r²SCAN's lattice, which were held at the offset of that bicrystal's grains, and r²SCAN relaxed the 18 Å between them again, in a slab with about 7 Å or more of each. At 1.07 guests per nm², a learned potential proposed the guest's sites, r²SCAN relaxed 7 of them, and the lowest sound one was taken. Each denser cell starts from that site in a smaller repeat, with no new search, so it needn't be the lowest form at its coverage, and whether it would form wasn't calculated. Every cell was relaxed as a bicrystal with guests at one of its two boundaries, whose grains could part and slide, and then between perfect crystals as the clean one was. The guests are an ordered array, and not a random one. The dilute guest had no moment over 0.1 μB, so no cell has spin.", "tests": "On 15 ordered grain boundaries in 11 conductors, 25 Å of each crystal in the slab changed the resistance by at most 0.5%. Relaxing a region about 10 Å thicker around each of those boundaries changed its resistance by at most 2%. As a second code, SIESTA with TBtrans repeated 200 of our smaller ordered boundaries in PBEsol, on the same structures and by the same formula. Of those, 95 had a guest, and 183 were drawn at random. It gave no result on 2 more. Our DFT code's whole resistance differed from SIESTA's by a median 1.3%, and by at most 20%. In seven null tests, in which the guest was the host's own atom in a shaken supercell, the resistance came within 1.5% of the clean boundary's, and our margin for a real change is twice that. Without the refined run, what the guests add in the main method moved by a median 0.2% of the clean boundary's resistance, and by at most 3%, in 51 cells of 19 cases. A null test at copper's coherent twin was then 3.6% off, so without that run the margin is 7% at a boundary that reflects under a tenth.", "lab_check": "We found no usable measurement of what a known amount of an impurity adds to a boundary's resistance. On elemental metals' clean boundaries this method missed its lab check, as in earlier studies, since real polycrystals resisted up to several times as much.", "the_dilute_site": {"about": "In r²SCAN, PBEsol and RPBE, on r²SCAN's structures, scaled to each method's lattice, at a fixed length and at 0 K. A negative energy favours the boundary over the guest's lowest such site in the bulk. That form was also relaxed in a larger cell, of 324 sites, and these energies count from there. In 20 tests, twice the area moved such an energy by about 0.04 eV on average (3 to 6% of the mean size), and by 0.2 eV at most. The lab check above isn't of these energies.", "sort": "in place of Co", "distance_from_the_boundary's_plane_A": 0.06, "segregation_energy_eV": {"r²SCAN": -1.59, "PBEsol": -1.5, "RPBE": -1.42}}, "by_coverage": [{"guests_per_nm2": 1.07, "guests'_spacing_along_their_rows_and_between_those_A": [8.4, 11.1], "doubts": ["Some of these results are doubtful; see the notes after them."], "results": {"r²SCAN": {"specific_resistance_fOhm_m2": 2.37, "conductance_per_fOhm_m2": 0.2762, "perfect_crystal's_ballistic_conductance_per_fOhm_m2": 0.802, "percent_of_channels_reflected": 65.5, "program's_estimate_of_the_k_sum's_error_in_the_conductance_percent": 0.5}, "PBEsol": {"specific_resistance_fOhm_m2": 2.23, "conductance_per_fOhm_m2": 0.2891, "perfect_crystal's_ballistic_conductance_per_fOhm_m2": 0.811, "percent_of_channels_reflected": 64.3, "program's_estimate_of_the_k_sum's_error_in_the_conductance_percent": 0.5}, "LAK": {"specific_resistance_fOhm_m2": 2.49, "conductance_per_fOhm_m2": 0.2665, "perfect_crystal's_ballistic_conductance_per_fOhm_m2": 0.794, "percent_of_channels_reflected": 66.4, "program's_estimate_of_the_k_sum's_error_in_the_conductance_percent": 0.5}}, "clean_boundary's_specific_resistance_fOhm_m2": {"r²SCAN": 1.99, "PBEsol": 1.87, "LAK": 2.06}, "added_resistance_fOhm_m2": {"r²SCAN": 0.39, "PBEsol": 0.35, "LAK": 0.43}, "added_as_percent_of_the_clean": {"r²SCAN": 19, "PBEsol": 19, "LAK": 21}, "agreement": "All 3 methods with a value have it raise the resistance, by 19% to 21%.", "in_r²SCAN": {"guest's_neighbours_within_1.25_times_its_shortest_bonds_A": {"Si": [2.53, 2.62, 2.62, 2.63, 2.63, 2.64, 2.66, 2.73, 2.75], "Co": [2.7]}, "widening_over_the_clean_boundary_A": 0.1, "grains'_slide_from_the_start_A": 0.01, "largest_change_in_a_distance_under_3.5_A_from_the_start_A": 0.03, "guest's_Bader_charge_e": "left out, as the program doubted its basins"}, "notes_on_the_results": {"doubts": ["In r²SCAN and PBEsol and LAK this cell or the clean one lacks the second, refined self-consistent run, so their difference is less sure."]}}, {"guests_per_nm2": 2.13, "guests'_spacing_along_their_rows_and_between_those_A": [6.5, 7.2], "doubts": ["Some of these results are doubtful; see the notes after them."], "results": {"r²SCAN": {"specific_resistance_fOhm_m2": 2.48, "conductance_per_fOhm_m2": 0.2682, "perfect_crystal's_ballistic_conductance_per_fOhm_m2": 0.802, "percent_of_channels_reflected": 66.6, "program's_estimate_of_the_k_sum's_error_in_the_conductance_percent": 0.7}, "PBEsol": {"specific_resistance_fOhm_m2": 2.31, "conductance_per_fOhm_m2": 0.2824, "perfect_crystal's_ballistic_conductance_per_fOhm_m2": 0.81, "percent_of_channels_reflected": 65.1, "program's_estimate_of_the_k_sum's_error_in_the_conductance_percent": 0.7}, "LAK": {"specific_resistance_fOhm_m2": 2.63, "conductance_per_fOhm_m2": 0.2575, "perfect_crystal's_ballistic_conductance_per_fOhm_m2": 0.796, "percent_of_channels_reflected": 67.6, "program's_estimate_of_the_k_sum's_error_in_the_conductance_percent": 0.6}}, "clean_boundary's_specific_resistance_fOhm_m2": {"r²SCAN": 1.99, "PBEsol": 1.87, "LAK": 2.06}, "added_resistance_fOhm_m2": {"r²SCAN": 0.5, "PBEsol": 0.43, "LAK": 0.56}, "added_as_percent_of_the_clean": {"r²SCAN": 25, "PBEsol": 23, "LAK": 27}, "agreement": "All 3 methods with a value have it raise the resistance, by 23% to 27%.", "in_r²SCAN": {"guest's_neighbours_within_1.25_times_its_shortest_bonds_A": {"Si": [2.49, 2.6, 2.6, 2.62, 2.63, 2.68, 2.68, 2.7, 2.79], "Co": [2.76]}, "widening_over_the_clean_boundary_A": 0.2, "grains'_slide_from_the_start_A": 0.09, "largest_change_in_a_distance_under_3.5_A_from_the_start_A": 0.16, "guest's_Bader_charge_e": "left out, as the program doubted its basins"}, "notes_on_the_results": {"doubts": ["In r²SCAN and PBEsol and LAK this cell or the clean one lacks the second, refined self-consistent run, so their difference is less sure."]}}], "the_boundary": {"about": "In r²SCAN, for the clean boundary in the periodic bicrystal. A bond joins unlike atoms within 2.88 Å. An atom is disturbed if its neighbours lie, as a root mean square, over a tenth of the shortest bond from their places in either grain.", "lattice_constants_A": [5.316, 5.316, 5.316], "energy_J_m2": 1.024, "excess_volume_A3_per_A2": 0.06, "repeat's_area_A2": 46.9, "the_boundary's_plane_is": "no mirror or glide plane", "disturbed_atoms_per_nm2": 44.8, "net_bonds_missing_per_nm2": -2.1, "shortest_distances_A": {"bicrystal": {"Co–Co": 2.54, "Co–Si": 2.19, "Si–Si": 2.24}, "bulk": {"Co–Co": 3.76, "Co–Si": 2.3, "Si–Si": 2.66}}}, "structure_at_2.13_guests_per_nm2": {"guest's_place_among_the_atoms_between_counted_from_0": 34, "repeat_in_the_plane_A": [[7.5173, 0.0, 0.0], [1.8793, 6.233, 0.0]], "lower_crystal": {"fills_the_heights_below_A": 2.794, "vectors_A": [[-3.7587, 0.0, 0.0], [1.8793, -6.233, 0.0], [1.8793, -2.8332, 1.6027]], "atoms_A": [["Co", 5.642, 0.643, 0.39], ["Si", 5.642, 1.776, 2.393], ["Si", 5.642, 4.043, 6.4]]}, "atoms_between_A": [["Si", 7.523, 3.472, 3.191], ["Si", 3.762, 3.477, 3.199], ["Co", 3.764, 1.208, 3.592], ["Co", 7.52, 1.206, 3.595], ["Si", 1.884, 5.176, 3.993], ["Si", 5.639, 5.177, 4.0], ["Si", 1.883, 0.643, 4.781], ["Si", 5.643, 0.649, 4.798], ["Co", 7.526, 4.609, 5.194], ["Co", 3.755, 4.608, 5.213], ["Si", 3.763, 2.338, 5.592], ["Si", 7.521, 2.344, 5.589], ["Si", 5.646, 4.053, 6.398], ["Si", 1.876, 4.048, 6.41], ["Co", 1.876, 1.762, 6.794], ["Co", 5.647, 1.778, 6.818], ["Si", 7.552, 5.744, 7.177], ["Si", 3.751, 5.742, 7.197], ["Si", 3.762, 1.24, 7.995], ["Si", 7.519, 1.2, 8.014], ["Co", 5.691, 5.225, 8.402], ["Co", 1.857, 5.168, 8.494], ["Si", 1.86, 2.871, 8.729], ["Si", 5.661, 2.93, 8.769], ["Si", 3.82, 4.607, 9.472], ["Si", 7.448, 4.607, 9.662], ["Co", 3.758, 2.398, 10.06], ["Co", 7.519, 2.334, 10.073], ["Si", 3.808, 0.04, 10.418], ["Si", 7.484, 0.05, 10.518], ["Co", 1.834, 4.002, 10.817], ["Si", 1.886, 1.572, 11.014], ["Si", 5.636, 1.697, 11.054], ["Co", 7.399, 5.582, 12.062], ["Ta", 3.858, 5.404, 12.054], ["Si", 7.585, 3.238, 12.224], ["Si", 3.616, 2.941, 12.317], ["Si", 5.661, 1.438, 13.309], ["Si", 1.92, 1.423, 13.355], ["Si", 1.872, 6.059, 13.725], ["Si", 5.706, 5.99, 13.825], ["Co", 7.55, 2.161, 14.244], ["Co", 3.803, 2.03, 14.367], ["Si", 7.572, 4.4, 14.601], ["Si", 3.862, 4.327, 14.626], ["Si", 1.919, 2.691, 15.536], ["Si", 5.691, 2.68, 15.541], ["Co", 1.944, 4.977, 15.74], ["Co", 5.731, 4.948, 15.836], ["Si", 7.583, 0.995, 16.271], ["Si", 3.819, 0.954, 16.359], ["Si", 3.818, 5.51, 17.044], ["Si", 7.604, 5.508, 17.069], ["Co", 1.931, 1.549, 17.499], ["Co", 5.713, 1.534, 17.503], ["Si", 1.948, 3.841, 17.838], ["Si", 5.707, 3.822, 17.866], ["Si", 7.583, 2.121, 18.696], ["Si", 3.821, 2.122, 18.691], ["Co", 3.822, 4.391, 19.058], ["Co", 7.593, 4.384, 19.07], ["Si", 5.705, 0.413, 19.5], ["Si", 1.945, 0.42, 19.494], ["Si", 5.705, 4.955, 20.271], ["Si", 1.95, 4.956, 20.276], ["Co", 7.583, 0.987, 20.691], ["Co", 3.825, 0.988, 20.688], ["Si", 3.824, 3.261, 21.079], ["Si", 7.586, 3.257, 21.084]], "upper_crystal": {"fills_the_heights_above_A": 21.484, "vectors_A": [[3.7587, 0.0, 0.0], [-1.8793, 6.233, 0.0], [-1.8793, 2.8332, 1.6027]], "atoms_A": [["Co", 7.584, 5.529, 12.669], ["Si", 7.584, 4.395, 14.673], ["Si", 7.584, 2.129, 18.679]]}}, "run_times": ["r²SCAN relaxation between two leads, in our DFT code (121 atoms): 16 s on one H200.", "r²SCAN relaxation of a bicrystal and its third vector, in our DFT code, 2 runs (90 to 180 atoms): 84 to 583 s each on 32 vCPUs (AMD EPYC, Intel Xeon).", "r²SCAN relaxation of a bicrystal and its third vector, in our DFT code, 2 runs (90 to 180 atoms): 11 to 14 s each on one H200.", "r²SCAN relaxation between two leads, in our DFT code, 2 runs (121 to 242 atoms): 202 to 263 s each on 32 vCPUs (AMD EPYC, Intel Xeon).", "r²SCAN transmission in our DFT code (362 atoms): 378 s on one H100.", "PBEsol transmission in our DFT code (362 atoms): 297 s on one H100.", "LAK transmission in our DFT code (362 atoms): 414 s on one H100.", "r²SCAN transmission in our DFT code, 2 runs (181 atoms): 1,353 to 1,387 s each on 32 vCPUs (AMD EPYC).", "PBEsol transmission in our DFT code, 2 runs (181 atoms): 1,531 to 5,811 s each on 32 vCPUs (Intel Xeon).", "LAK transmission in our DFT code, 2 runs (181 atoms): 3,809 to 3,972 s each on 32 vCPUs (AMD EPYC, Intel Xeon)."]}